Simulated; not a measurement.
{"film": "MoSi2", "face": "tetragonal MoSi₂(112)", "precursor": "MoOCl4", "co_reactants": ["SiHCl3", "H2"], "about": "A calculated cycle of thermal atomic layer deposition (ALD), in growth on one face of the film itself, so it says nothing of nucleation on another material. Its values are calculated, and use a measurement only where they say so. The precursor and the process may never have been tried, and volatility wasn't calculated. * marks an adsorbed species, (g) a gas and (s) a solid. Formulas show which atoms are joined, and no multiple bonds.", "caveat": "In rev-vdW-DF2's tests of this slab with Cl, CO and an adatom, a finer k-mesh than the energies' moved an energy of adsorption by up to 0.02 eV (1.8%), a wider cell (where the site was the same) by 0.03 eV (2.3%), and more held layers by 0.09 eV (7.4%), where the percentages are of those energies' mean size. Its outer atoms shift off their symmetric places, in patterns that lie within 0.02 eV a cell of one another. The film is taken to be this form of the crystal, though it may grow in another, or be amorphous.", "series": ["Thermal ALD on tetragonal MoSi₂(112) with SiHCl3 and then H2, in which the metal's precursor changes", "Thermal ALD on tetragonal MoSi₂(112) from MoOCl4, in which the co-reactant changes", "Thermal ALD from MoOCl4 and SiHCl3 and then H2, in which the film or its face changes"], "conditions": "MoOCl4 at 10 Pa for 2 s, then SiHCl3 at 100 Pa for 10 s, then H2 at 100 Pa for 10 s, each followed by 5 s in vacuum.", "method": {"slab": "The slab was cut from the crystal at rev-vdW-DF2's lattice (a = 3.215, c = 7.867 Å), and is 8.3 Å thick, with its lowest 57% of atoms held and Si outermost. In rev-vdW-DF2 it had the lowest surface energy of 19 endings of 9 low-index faces that aren't polar, each in its smallest cell, at chemical potentials midway between those of the film's equilibria with its two neighbouring solids.", "dft": "Plane-wave PAW DFT in our DFT code. Each adsorbed fragment and each step was calculated alone on a slab about 11 to 14 Å wide. Learned potentials proposed poses and paths, and rev-vdW-DF2 gave the structures and the adsorbates' harmonic vibrations. r²SCAN+rVV10, optB88-vdW and RPBE are single points on those. optB88-vdW is close kin to rev-vdW-DF2, so their agreement shows little. RPBE has no dispersion, and can leave a molecule unbound on those structures, which acts as a false barrier to its landing, so its kinetics means little for bulky precursors.", "network": "The steps were listed by rule: the loss of each ligand, the scissions of small fragments, chosen transfers of H and of ligands, and the ways to volatile products. A step outside that list may be faster. A metal complex or silane that any of our cycles doses is taken only in the pose in which it lands, even where a step makes it on the face. Some have a form that is lower by 0.2 to about 2 eV, so such a step can be far too slow.", "rates": "Harmonic transition-state theory, on the adsorbates' own modes less a saddle's lowest, with those under 50 cm⁻¹ raised to that, and ideal gases with their full entropy. There's no tunnelling, and equivalent paths count once. Diffusion and a molecule's landing in its adsorbed state are assumed to have no barrier. An atom joins or leaves a solid, with no barrier, as a bare adatom. On a flat face a lone one usually lies well above the solid, so the last ligand may leave more easily at a real step or island. A metal atom can also do so with one of the face's O, as at a kink, and in a further run with one halogen. Either can give etching, which may or may not be real. Where DFT's layers of a compound film's own elements, or of Al or Zn, gather into islands, atoms also pass straight between those and the solids, which can speed etching as well as growth, though a step's values are a lone adatom's. Other atoms first have to leave theirs.", "simulation": "Our own mean-field rate equations, with 15 sites a nm² and nothing fitted to measurements, ran from the clean face for up to 100 cycles. Residues can go on building up for thousands, so even a growth that isn't marked as still changing may later fall, or stop. By-products never return, one with a metal, Si or B but no C or H leaves no faster than its vapour pressure in that functional allows (where it isn't also a reactant, and the calculated solids and 100 Pa of O2 can make it up; RPBE's is often many powers of ten above the others', and can give false etching), and the face keeps its structure. In a cycle, residues stay on top and block the face, and a solid that their chemical potentials favour is only noted. The precursor was also run by itself, on the steps that all its cycles on this face share, and once more with its metal's carbides, nitrides, oxides and phosphides free to grow and one atomic layer of the film within reach. Any carbon of its own can also become graphite, with no barrier, in a third such run, and in no other. In those three its own O, and its N except on a nitride, are crowded as its other fragments are. No other solid has a surface of its own, so the model can miss the growth of an oxide that ends a real window. The cycles ended sooner only where they repeated exactly, or were very slow to integrate. Any others are marked as still changing if their deposit varied by over 5% plus 0.005 atoms a nm² in the last 30, unless they swing. A swing's mean can depend on the time steps. The metal and each calculated compound of the film's two elements can grow, with no barrier to nucleation or to mixing, though a bare metal atom reaches a compound only through its pure solid, and one atomic layer of the earlier film can react in each cycle, or in the whole of a reactant's run by itself. Many windows rest on that depth. Si or B that nothing takes up stays adsorbed, so its dose limits itself by assumption. Bare foreign adatoms that are under 1e-20 a site name no solid, unless the face also holds islands of them, or bare carbon chains.", "crowding": "A fragment's binding weakens as in DFT's layers of it, or of one with the same two or more atoms other than H, and steeply beyond the densest, which a small cell can make too sharp for a large ligand. Any other, and NH3, is raised by the layer's spreading pressure times its van der Waals footprint, and if it's volatile by at most its binding. Any attraction in DFT's layers is left out, unless single atoms gather into islands. A gas with a calculated vapour pressure counts as volatile above 1e-4 Pa, a sharp switch that can itself start or stop the growth. Only this cycle's own layers lend their curves, so another cycle on this face may crowd the same fragment differently. A molecule that may lie on top of the layer takes almost no room, so one that evaporates slowly can pile up past a layer. A metal complex's saddle is raised as its reactants are, and any other by the mean of its two sides. There are no hydrogen bonds between unlike species, so NH3 and H2O are hindered too much. In 5678 of our rev-vdW-DF2 calculations of a fragment or a saddle in a layer of another, made after this rule was chosen, the mean rise was 0.52 eV, and 0.80 eV by this rule, whose mean error was 0.50 eV (77% of the rises' mean size). 40% of those layers were of O, CO, Cl or F, and 75% on pure metals. A full layer can jam, since a step's products need their whole size in it, which can give a false lack of growth. Growth can be very sensitive to those sizes: making one residue 7% smaller cut one cycle's a hundredfold, and giving fragments that differ only in H their own sizes, in place of one, moved some onsets by over 200 K, in several functionals alike. The model also assumes that H crowds only H, that bare metal atoms crowd only each other, that a co-reactant's own O, N, halogen, Si, B, Al or Zn species crowd only each other (but for O beside a halide or oxide precursor), and that all the rest crowd each other. In DFT's layers those groups do crowd each other. The assumption stands in for a real layer's defects and for reactions on top of it, so the groups' amounts can add up to more than a real face holds. One further run has a single group."}, "checks_against_measurements": ["This model missed our pass mark against published processes (70% of each outcome right, and temperatures within 50 K, better than guessing their median and 75% in order). So did an earlier version, whose cases guided its changes. It ran at its own doses, on flat faces, and is fitted to no case, but wasn't built blind to any. Growth counted, self-limited or not, at any temperature that the paper tried, unless one foreign solid stayed favoured. The figures are rev-vdW-DF2's. Its new cases are too few for a pass. Of 6 processes that grew the metal, it grew it in 3, but all of those are just old cases with one more dose. In 6 that grew an oxide or a nitride, it grew no metal, but nothing else either. For 7 precursors, its temperatures of decomposition were a mean 219 K from the published ones (42% of the absolute temperature; +162 K with its sign), or 120 K (23%; +40 K) if their carbon can become graphite, against 85 K for guessing their median. Many of the published ones are only upper bounds, and one is disputed. On the old cases, which are no test of the changes, it grew the metal in 19 of the 24 that did (RPBE in 4, and rev-vdW-DF2 in 2 if every adsorbate crowds every other), and wrongly in 3 of the 11 that didn't. It was off by 78 K (16%; +58 K) in 18 lowest reported temperatures of growth, against 47 K for guessing, and by 267 K (50%; +255 K) in 8 of decomposition, or 126 K (24%; +37 K) with graphite, against 86 K. Temperatures outside 50 to 650 °C count as those ends, and without graphite 9 of the 15 precursors didn't decompose below 650 °C. Most of the processes that grew the metal burn the ligands of Ru, Rh or Ir, and none confirms the model's growth from a chloride, or of a silicide or an aluminide.", "Against the tabulated enthalpies of 26 whole reactions of 12 precursors (halides, carbonyls and RuO₄), for each molecule of precursor, the mean absolute error was 1.57 eV (47% of the mean size) in rev-vdW-DF2, 1.59 (47%) in r²SCAN+rVV10, 1.94 (57%) in optB88-vdW and 1.76 (52%) in RPBE. Every one was too far uphill in every method, so the methods' spread doesn't show this error. VASP repeated three of them in all but RPBE, and was a further 0.05 to 0.36 eV uphill (2% to 13% of the error). In rev-vdW-DF2, 93 differences between them of over 0.3 eV (5.1 on average) were 15% off, and 95% had the right sign. So rev-vdW-DF2 missed our pass mark (0.5 eV and 15%). For 3 that burn two precursors' ligands, the mean absolute error was 5.53 eV (8.9% of the mean size) in rev-vdW-DF2, 4.46 (7.1%) in r²SCAN+rVV10, 5.67 (9.1%) in optB88-vdW and 4.88 (7.8%) in RPBE. So rev-vdW-DF2 missed our pass mark (the same).", "Against 15 barriers of small molecules on Ru, Rh, Ir and NiAl, derived from measurements (three are those of functionals that match molecular beams, one of them RPBE), the mean absolute error was 0.41 eV (46% of the mean size) in rev-vdW-DF2, 0.50 (55%) in r²SCAN+rVV10, 0.35 (39%) in optB88-vdW and 0.16 (18%) in RPBE. On average rev-vdW-DF2 put the 7 from the gas 0.56 eV (77%) too low, the 5 splittings on the surface 0.29 eV (31%) too low and the 3 recombinations 0.28 eV (22%) too high. In rev-vdW-DF2, 29 differences between them of over 0.2 eV (0.87 on average) were 58% off, and 86% had the right sign. So rev-vdW-DF2 missed our pass mark (0.2 eV and 25%, with differences under 50% off and 85% right in sign). RPBE met it. Trends between faces are barely tested. No measured case had a halogen, a precursor or a large ligand, or was on Mo or a silicide.", "Against 9 binding energies of H, O and small molecules on Ru, Rh and Ir, derived from measurements, the mean absolute error was 0.33 eV (29% of the mean size) in rev-vdW-DF2, 0.49 (43%) in r²SCAN+rVV10, 0.33 (29%) in optB88-vdW and 0.29 (25%) in RPBE. In rev-vdW-DF2, all of them were too strong. RPBE's error is mostly that of NH₃ and two alkanes, which it binds too weakly or not at all. In rev-vdW-DF2, 7 differences between them of over 0.2 eV (0.61 on average) were 25% off, and 100% had the right sign. So rev-vdW-DF2 missed our pass mark (0.2 eV and 25%, with differences under 50% off and 85% right in sign). Trends between faces are barely tested. No measured case had a halogen, a precursor or a large ligand, or was on Mo or a compound."], "this_network": {"fragments": 47, "steps": {"with a saddle": 68, "with no saddle on their lowest proposed path": 5, "with an estimated top": 1, "dropped, since a fragment of theirs falls apart by itself": 1}, "layers": 9}, "how_steps_are_given": "Each functional's list is the reaction energy and the barrier (electronic, in eV), and log10 of the rate constant per second at 200, 300 and 400 °C. All are for the bare face, and count from reactants that lie apart, so crowding changes them. A rate is the constant times each reactant's coverage, and a landing's is for one site at its dose's pressure. The bonds and the prefactor are rev-vdW-DF2's, and the prefactor goes with the electronic barrier at 300 °C. The lists of fastest steps rank only scissions, chosen transfers and desorption, and not additions or most other reverse steps, which may be faster.", "cycle": {"simulation": "rev-vdW-DF2's at 400 °C", "outcome": "no growth of MoSi2, with solid SiO2 favoured", "route": "A closed route for one unit of film, which doesn't run at any useful rate. It's pieced together from the commonest steps in any of that simulation's cycles, with a preference for taking up a co-reactant and for ordinary by-products.", "net": {"reaction": "MoOCl4(g) + 4 SiHCl3(g) + 3 H2(g) → MoSi2(s) + SiCl4(g) + SiCl3OH(g) + 9 HCl(g)", "electronic energy, and free energy at 200, 300 and 400 °C with each gas at 1 bar, in eV": {"rev-vdW-DF2": [2.22, 0.39, 0.0, -0.39], "r²SCAN+rVV10": [2.18, 0.35, -0.04, -0.43], "optB88-vdW": [3.11, 1.28, 0.89, 0.5], "RPBE": [0.44, 0.05, -0.34]}, "by_other_methods": {"about": "Enthalpy at 298 K, partly from measurement. The gases and the solid's free atoms are in each method, in Gaussians, with rev-vdW-DF2's vibrations. The atoms condense by their elements' measured enthalpies of sublimation (CRC Handbook, 2000), and a compound forms from its elements in rev-vdW-DF2. It has no spin–orbit coupling, whose lowering of a heavy atom would put deposition further downhill. No rate or simulation uses it. Against the tabulated enthalpies of 12 reductions of gaseous halides and oxides by H₂, the mean absolute error was 0.46 eV (20% of the mean size) in ωB97M-V, 0.55 (23%) in ωB97M(2) and 0.35 (15%) in CCSD(T). So ωB97M-V missed our pass mark (0.5 eV and 15%). On the 26 reactions by which the slabs' methods were checked, the mean absolute error was 0.72 eV (21% of the mean size) in ωB97M-V, 0.85 (25%) in ωB97M(2) and 0.32 (9.4%) in CCSD(T). On the 3 that burn ligands, the mean absolute error was 1.68 eV (2.7% of the mean size) in ωB97M-V, 1.68 (2.7%) in ωB97M(2) and 0.32 (2.1%) in CCSD(T) (on the 1 that gave a value). No scored case had Rh or Ir.", "enthalpy_at_25_°C_eV": {"CCSD(T)": 0.18, "ωB97M-V": 0.15, "ωB97M(2)": 0.86}}}, "doses": [{"dose": "MoOCl4", "sum": "1/2 MoSi2(s) + MoOCl4(g) → 3/2 Mo(s) + SiCl4(g) + O*", "steps": [{"step": "MoOCl4(g) → MoOCl4*", "rev-vdW-DF2": [-2.91, 0.0, 3.7, 3.7, 3.6], "r²SCAN+rVV10": [-3.27, 0.0, 3.7, 3.7, 3.6], "optB88-vdW": [-2.97, 0.0, 3.7, 3.7, 3.6], "RPBE": [-1.55, 0.0, 3.7, 3.7, 3.6]}, {"step": "MoOCl4* → MoOCl3* + Cl*, with no saddle by assumption", "note": "Many starts of MoOCl4* fell apart as they relaxed on the learned potential PET-MAD, so the simulation lets it split and rejoin with no saddle, beside any path that has one. DFT didn't test that.", "reaction_energy_eV": {"rev-vdW-DF2": -1.36, "r²SCAN+rVV10": -1.49, "optB88-vdW": -1.27, "RPBE": -1.09}}, {"step": "MoOCl3* → MoOCl2* + Cl*", "rev-vdW-DF2": [-0.94, 0.04, 12.1, 12.2, 12.2], "r²SCAN+rVV10": [-1.12, 0.03, 12.3, 12.3, 12.3], "optB88-vdW": [-0.94, 0.01, 12.4, 12.4, 12.4], "RPBE": [-1.19, 0.0, 12.7, 12.7, 12.6], "bonds_at_the_saddle": "Mo–Cl 3.07 Å", "log10_prefactor": 12.5}, {"step": "MoOCl2* → MoCl2* + O*", "rev-vdW-DF2": [-0.62, 0.26, 9.9, 10.4, 10.7], "r²SCAN+rVV10": [-0.61, 0.33, 9.1, 9.7, 10.1], "optB88-vdW": [-0.62, 0.28, 9.7, 10.2, 10.6], "RPBE": [-0.72, 0.26, 9.9, 10.3, 10.7], "bonds_at_the_saddle": "Mo–O 2.26 Å", "log10_prefactor": 12.7}, {"step": "MoCl2* → MoCl* + Cl*", "rev-vdW-DF2": [-0.19, 0.7, 5.4, 6.7, 7.7], "r²SCAN+rVV10": [-0.13, 0.85, 3.9, 5.4, 6.5], "optB88-vdW": [-0.24, 0.68, 5.7, 6.9, 7.8], "RPBE": [-0.37, 0.71, 5.4, 6.7, 7.6], "bonds_at_the_saddle": "Mo–Cl 2.90 Å", "log10_prefactor": 12.9}, {"step": "MoCl* → Mo* + Cl*", "rev-vdW-DF2": [0.62, 1.07, 1.0, 2.9, 4.3], "r²SCAN+rVV10": [0.63, 1.17, -0.2, 2.0, 3.5], "optB88-vdW": [0.62, 1.07, 1.0, 2.9, 4.3], "RPBE": [0.61, 1.15, 0.1, 2.2, 3.7], "bonds_at_the_saddle": "Mo–Cl 2.97 Å", "log10_prefactor": 12.3}, {"step": "Mo* → Mo(s)", "reaction_energy_eV": {"rev-vdW-DF2": -0.7, "r²SCAN+rVV10": -0.64, "optB88-vdW": -0.71, "RPBE": -0.48}}, {"step": "1/2 MoSi2(s) → 1/2 Mo(s) + Si*", "reaction_energy_eV": {"rev-vdW-DF2": 0.72, "r²SCAN+rVV10": 0.85, "optB88-vdW": 0.66, "RPBE": 0.72}}, {"step": "Cl* + Si* → SiCl*", "rev-vdW-DF2": [0.59, 0.89, 3.0, 4.7, 5.8], "r²SCAN+rVV10": [0.56, 1.07, 1.0, 3.0, 4.4], "optB88-vdW": [0.61, 0.84, 3.6, 5.1, 6.2], "RPBE": [0.62, 0.97, 2.2, 4.0, 5.2], "bonds_at_the_saddle": "Si–Cl 2.22 Å", "log10_prefactor": 12.5}, {"step": "SiCl* + Cl* → SiCl2*", "rev-vdW-DF2": [0.26, 0.56, 6.3, 7.3, 8.1], "r²SCAN+rVV10": [0.31, 0.68, 5.0, 6.3, 7.1], "optB88-vdW": [0.18, 0.5, 6.9, 7.8, 8.5], "RPBE": [0.37, 0.69, 4.9, 6.2, 7.1], "bonds_at_the_saddle": "Cl–Si 2.32 Å", "log10_prefactor": 12.2}, {"step": "SiCl2* + Cl* → SiCl3*", "rev-vdW-DF2": [0.32, 0.55, 6.5, 7.5, 8.3], "r²SCAN+rVV10": [0.35, 0.65, 5.4, 6.6, 7.5], "optB88-vdW": [0.26, 0.6, 6.0, 7.1, 7.9], "RPBE": [0.12, 0.74, 4.6, 5.9, 6.9], "bonds_at_the_saddle": "Cl–Si 2.62 Å", "log10_prefactor": 12.4}, {"step": "SiCl3* + Cl* → SiCl4*", "rev-vdW-DF2": [1.45, -11.5, -7.3, -4.4], "r²SCAN+rVV10": [1.54, 2.5, -13.9, -9.3, -6.1], "optB88-vdW": [1.46, 2.33, -12.2, -7.9, -4.8], "RPBE": [1.36, 2.49, -13.9, -9.3, -6.0], "bonds_at_the_saddle": "Si–Cl 2.16 Å", "log10_prefactor": 12.6}, {"step": "SiCl4* → SiCl4(g)", "rev-vdW-DF2": [0.41, 0.41, 12.0, 12.5, 12.9], "r²SCAN+rVV10": [0.42, 0.42, 11.8, 12.4, 12.8], "optB88-vdW": [0.52, 0.52, 10.8, 11.6, 12.1], "RPBE": [-0.23, 0.0, 13.0, 13.1, 13.1], "log10_prefactor": 16.1}]}, {"dose": "SiHCl3", "sum": "2/3 Mo(s) + 4 SiHCl3(g) → 2/3 MoSi2(s) + 8/3 SiCl3* + 4 HCl(g)", "steps": [{"step": "SiHCl3(g) → SiHCl3*", "times": "4", "rev-vdW-DF2": [-0.4, 0.0, 4.8, 4.8, 4.7], "r²SCAN+rVV10": [-0.41, 0.0, 4.8, 4.8, 4.8], "optB88-vdW": [-0.5, 0.0, 4.8, 4.8, 4.8], "RPBE": [0.22, 0.22, -1.1, -0.4, 0.1]}, {"step": "SiHCl3* → SiCl3* + H*", "times": "4", "rev-vdW-DF2": [-1.22, 0.5, 7.3, 8.1, 8.7], "r²SCAN+rVV10": [-1.36, 0.59, 6.3, 7.3, 8.0], "optB88-vdW": [-1.21, 0.55, 6.8, 7.7, 8.3], "RPBE": [-1.19, 0.67, 5.4, 6.6, 7.4], "bonds_at_the_saddle": "Si–H 1.60 Å", "log10_prefactor": 12.5}, {"step": "SiCl3* → SiCl2* + Cl*", "times": "4/3", "rev-vdW-DF2": [-0.32, 0.23, 10.1, 10.5, 10.8], "r²SCAN+rVV10": [-0.35, 0.3, 9.3, 9.8, 10.2], "optB88-vdW": [-0.26, 0.34, 8.8, 9.5, 9.9], "RPBE": [-0.12, 0.61, 6.0, 7.1, 7.9], "bonds_at_the_saddle": "Cl–Si 2.62 Å", "log10_prefactor": 12.5}, {"step": "SiCl2* → SiCl* + Cl*", "times": "4/3", "rev-vdW-DF2": [-0.26, 0.29, 9.4, 10.0, 10.4], "r²SCAN+rVV10": [-0.31, 0.37, 8.6, 9.3, 9.8], "optB88-vdW": [-0.18, 0.32, 9.1, 9.7, 10.1], "RPBE": [-0.37, 0.32, 9.2, 9.8, 10.2], "bonds_at_the_saddle": "Cl–Si 2.32 Å", "log10_prefactor": 12.6}, {"step": "SiCl* → Cl* + Si*", "times": "4/3", "rev-vdW-DF2": [-0.59, 0.3, 9.5, 10.1, 10.4], "r²SCAN+rVV10": [-0.56, 0.52, 7.2, 8.1, 8.8], "optB88-vdW": [-0.61, 0.23, 10.3, 10.7, 11.0], "RPBE": [-0.62, 0.35, 9.0, 9.6, 10.1], "bonds_at_the_saddle": "Si–Cl 2.22 Å", "log10_prefactor": 12.7}, {"step": "1/2 Mo(s) + Si* → 1/2 MoSi2(s)", "times": "4/3", "reaction_energy_eV": {"rev-vdW-DF2": -0.72, "r²SCAN+rVV10": -0.85, "optB88-vdW": -0.66, "RPBE": -0.72}}, {"step": "Cl* + H* → HCl*", "times": "4", "rev-vdW-DF2": [1.75, 1.96, -7.1, -3.6, -1.1], "r²SCAN+rVV10": [1.94, 2.19, -9.5, -5.5, -2.7], "optB88-vdW": [1.8, 2.05, -8.0, -4.3, -1.7], "RPBE": [1.74, 2.02, -7.7, -4.0, -1.5], "bonds_at_the_saddle": "Cl–H 1.47 Å", "log10_prefactor": 13.7}, {"step": "HCl* → HCl(g)", "times": "4", "rev-vdW-DF2": [0.27, 0.27, 11.5, 11.9, 12.1], "r²SCAN+rVV10": [0.29, 0.29, 11.3, 11.7, 12.0], "optB88-vdW": [0.3, 0.3, 11.2, 11.6, 11.9], "RPBE": [-0.01, 0.0, 13.0, 13.1, 13.1], "log10_prefactor": 14.2}]}, {"dose": "H2", "sum": "5/6 Mo(s) + 8/3 SiCl3* + 3 H2(g) + O* → 5/6 MoSi2(s) + SiCl3OH(g) + 5 HCl(g)", "steps": [{"step": "SiCl3* → SiCl2* + Cl*", "times": "5/3", "values": "as above"}, {"step": "SiCl2* → SiCl* + Cl*", "times": "5/3", "values": "as above"}, {"step": "H2(g) → H2*", "times": "3", "rev-vdW-DF2": [-0.06, 0.0, 5.8, 5.7, 5.7], "r²SCAN+rVV10": [-0.06, 0.0, 5.8, 5.7, 5.7], "optB88-vdW": [-0.08, 0.0, 5.8, 5.7, 5.7], "RPBE": [0.02, 0.02, 5.8, 5.7, 5.7]}, {"step": "SiCl* → Cl* + Si*", "times": "5/3", "values": "as above"}, {"step": "H2* → 2 H*", "times": "3", "rev-vdW-DF2": [-0.98, 0.7, 3.0, 4.2, 4.9], "r²SCAN+rVV10": [-1.19, 0.66, 3.4, 4.5, 5.2], "optB88-vdW": [-1.0, 0.76, 2.4, 3.6, 4.5], "RPBE": [-0.97, 0.78, 2.2, 3.4, 4.3], "bonds_at_the_saddle": "H–H 0.95 Å", "log10_prefactor": 10.3}, {"step": "1/2 Mo(s) + Si* → 1/2 MoSi2(s)", "times": "5/3", "values": "as above"}, {"step": "Cl* + H* → HCl*", "times": "5", "values": "as above"}, {"step": "HCl* → HCl(g)", "times": "5", "values": "as above"}, {"step": "H* + O* → OH*", "rev-vdW-DF2": [0.08, 1.56, -2.8, 0.0, 2.0], "r²SCAN+rVV10": [0.05, 1.69, -4.2, -1.1, 1.0], "optB88-vdW": [0.15, 1.65, -3.8, -0.8, 1.3], "RPBE": [-0.15, 1.58, -3.0, -0.2, 1.8], "bonds_at_the_saddle": "O–H 1.29 Å", "log10_prefactor": 13.7}, {"step": "SiCl3* + OH* → SiCl3OH*", "rev-vdW-DF2": [1.02, 1.82, -7.4, -4.1, -1.7], "r²SCAN+rVV10": [1.08, 2.01, -9.5, -5.7, -3.1], "optB88-vdW": [1.03, 1.82, -7.4, -4.1, -1.7], "RPBE": [1.0, 2.07, -10.1, -6.3, -3.6], "bonds_at_the_saddle": "O–Si 1.74 Å", "log10_prefactor": 11.9}, {"step": "SiCl3OH* → SiCl3OH(g)", "rev-vdW-DF2": [0.55, 0.55, 11.6, 12.5, 13.0], "r²SCAN+rVV10": [0.59, 0.59, 11.2, 12.1, 12.7], "optB88-vdW": [0.64, 0.64, 10.7, 11.7, 12.4], "RPBE": [-0.11, 0.0, 13.0, 13.1, 13.1], "log10_prefactor": 17.3}]}]}, "competing_reactions": {"fastest_steps_of_each_reactant_and_ligand": {"MoOCl4*": [{"step": "MoOCl4* → MoOCl3* + Cl*, with no saddle by assumption", "values": "as above"}, {"step": "MoOCl4* → MoOCl3* + Cl*", "rev-vdW-DF2": [-1.36, 0.19, 10.8, 11.2, 11.4], "r²SCAN+rVV10": [-1.49, 0.17, 11.0, 11.3, 11.5], "optB88-vdW": [-1.27, 0.18, 10.9, 11.2, 11.4], "RPBE": [-1.09, 0.07, 12.1, 12.2, 12.3], "bonds_at_the_saddle": "Mo–Cl 3.25 Å", "log10_prefactor": 12.8}, {"step": "MoOCl4* → MoCl4* + O*", "note": "Its top isn't a converged saddle, but is held where a learned potential's was. In DFT further bonds parted beyond its top.", "rev-vdW-DF2": [-0.35, 0.25, 9.7, 10.2, 10.5], "r²SCAN+rVV10": [-0.48, 0.14, 10.9, 11.1, 11.3], "optB88-vdW": [-0.38, 0.18, 10.5, 10.8, 11.0], "RPBE": [-0.08, 0.64, 5.6, 6.7, 7.6], "log10_prefactor": 12.3}, {"step": "MoOCl4* → MoOCl4(g)", "rev-vdW-DF2": [2.91, 2.91, -13.0, -7.8, -4.2], "r²SCAN+rVV10": [3.27, 3.27, -16.9, -11.0, -6.9], "optB88-vdW": [2.97, 2.97, -13.7, -8.3, -4.6], "RPBE": [1.55, 1.55, 1.5, 4.1, 6.0], "log10_prefactor": 17.8}], "SiHCl3*": [{"step": "SiHCl3* → SiHCl3(g)", "rev-vdW-DF2": [0.4, 0.4, 12.3, 12.8, 13.1], "r²SCAN+rVV10": [0.41, 0.41, 12.2, 12.7, 13.1], "optB88-vdW": [0.5, 0.5, 11.2, 11.9, 12.4], "RPBE": [-0.22, 0.0, 13.0, 13.1, 13.1], "log10_prefactor": 16.3}, {"step": "SiHCl3* → SiCl3* + H*", "values": "as above"}, {"step": "SiHCl3* → SiHCl2* + Cl*", "rev-vdW-DF2": [-1.3, 0.56, 6.7, 7.7, 8.3], "r²SCAN+rVV10": [-1.4, 0.69, 5.3, 6.5, 7.4], "optB88-vdW": [-1.29, 0.65, 5.8, 6.9, 7.7], "RPBE": [-1.25, 0.81, 4.0, 5.5, 6.5], "bonds_at_the_saddle": "Cl–Si 2.26 Å", "log10_prefactor": 12.6}], "H2*": [{"step": "H2* → H2(g)", "rev-vdW-DF2": [0.06, 0.06, 11.5, 11.4, 11.4], "r²SCAN+rVV10": [0.06, 0.06, 11.5, 11.5, 11.4], "optB88-vdW": [0.08, 0.08, 11.3, 11.3, 11.2], "RPBE": [-0.02, 0.0, 12.3, 12.1, 12.0], "log10_prefactor": 12.0}, {"step": "H2* → 2 H*", "values": "as above"}, {"step": "H2* + O* → OH* + H*", "rev-vdW-DF2": [-0.91, 0.76, 1.8, 3.2, 4.1], "r²SCAN+rVV10": [-1.14, 0.68, 2.7, 3.9, 4.7], "optB88-vdW": [-0.84, 0.85, 0.9, 2.4, 3.4], "RPBE": [-1.12, 0.84, 1.1, 2.5, 3.5], "bonds_at_the_saddle": "H–H 0.95 Å, H–O 1.34 Å", "log10_prefactor": 9.9}]}, "the_precursor_alone": {"about": "One dose and purge of the precursor on the clean face at 400 °C, in rev-vdW-DF2's simulation.", "gases_given_off_less_taken_up_per_nm2": {"MoOCl4(g)": -190, "MoOCl3(g)": 180, "Cl2(g)": 65, "MoCl4(g)": 13, "SiCl2(g)": 5.6, "SiCl4(g)": 4.4}, "left_on_each_nm2": {"O*": 8.1, "Cl*": 3.4}, "doubt": "For its gases to leave at 400 °C, the model's crowding has to weaken their binding: Cl2's by at least 2.5 eV. On a real face they may stay, or react in another way.", "one_of_its_routes": "MoOCl4(g) → MoOCl3(g) + 1/2 Cl2(g)", "steps": [{"step": "MoOCl4(g) → MoOCl4*", "values": "as above"}, {"step": "MoOCl4* → MoOCl3* + Cl*, with no saddle by assumption", "values": "as above"}, {"step": "MoOCl3* → MoOCl3(g)", "rev-vdW-DF2": [3.14, 3.14, -13.4, -7.7, -3.8], "r²SCAN+rVV10": [3.37, 3.37, -15.8, -9.7, -5.5], "optB88-vdW": [3.08, 3.08, -12.7, -7.2, -3.3], "RPBE": [1.42, 1.42, 4.9, 7.4, 9.1], "log10_prefactor": 19.9}, {"step": "2 Cl* → Cl2(g)", "times": "1/2", "note": "No minimum was found for Cl2*, whose pieces stand for it.", "rev-vdW-DF2": [4.72, 4.72, -34.5, -25.9, -19.8], "r²SCAN+rVV10": [5.14, 5.14, -38.9, -29.5, -22.9], "optB88-vdW": [4.8, 4.8, -35.3, -26.5, -20.4], "RPBE": [4.32, 4.32, -30.2, -22.3, -16.8], "log10_prefactor": 15.7}]}, "by_thermodynamics": {"about": "Each reactant's most favourable overall reaction by itself or with the film, whatever its rate, among the calculated solids and this network's gases, by rev-vdW-DF2's free energy at 300 °C.", "MoOCl4": {"reaction": "3/2 MoSi2(s) + MoOCl4(g) → 1/2 Mo5Si3(s) + 1/2 SiO2(s) + SiCl4(g)", "electronic energy, and free energy at 200, 300 and 400 °C with each gas at 1 bar, in eV": {"rev-vdW-DF2": [-3.5, -3.35, -3.32, -3.3], "r²SCAN+rVV10": [-3.98, -3.83, -3.8, -3.78], "optB88-vdW": [-3.7, -3.55, -3.52, -3.5], "RPBE": [-3.07, -2.92, -2.89, -2.87]}, "agreement": "The functionals agree on the sign at 300 °C, where they differ by up to 0.91 eV, or 27% of its mean size."}, "SiHCl3": {"reaction": "SiHCl3(g) → 1/4 Si(s) + 3/4 SiCl4(g) + 1/2 H2(g)", "electronic energy, and free energy at 200, 300 and 400 °C with each gas at 1 bar, in eV": {"rev-vdW-DF2": [-0.01, -0.08, -0.09, -0.1], "r²SCAN+rVV10": [0.0, -0.07, -0.08, -0.09], "optB88-vdW": [0.0, -0.06, -0.07, -0.09], "RPBE": [0.08, 0.01, 0.0, -0.01]}, "agreement": "The functionals disagree on the sign at 300 °C, where they differ by up to 0.09 eV."}, "H2": "none"}, "decomposition_in_the_gas": {"method": "Single points in Gaussian bases in our DFT code, on PBE0-D3(BJ) structures, for the single steps that a search with the learned potential OrbMol-v2 found likeliest. Saddles have transition-state theory's rates, and bonds that break without one a ceiling, from rejoining at every collision. The rates are for 10 Pa of the vapour in 100 Pa of N2, and are forward ones alone, so less is lost where the products rejoin. Surfaces, chains and routes of several steps aren't counted, and can be far faster. Against 5 measured rates of silanes' and aluminium alkyls' eliminations at high pressure, the rates were off by a mean factor of 18.1 in ωB97M-V, 19.8 in PBE0-D3(BJ) and 86.0 in r²SCAN-D4. As free-energy barriers, in ωB97M-V, 8 differences between them of over 0.2 eV (0.68 on average) were 29% off, and 100% had the right sign. So ωB97M-V missed our pass mark (tenfold, with differences under 50% off and 85% right in sign). No transition metal's rate was checked, nor the slowing at low pressure. These rates aren't in the simulation.", "MoOCl4": {"fastest_at_400_°C": "MoOCl4 → MoOCl3 + Cl", "log10 of a ceiling on the calculated channels' forward rate per second at 200, 300 and 400 °C": {"ωB97M-V": [-3.8, -0.9, 1.0], "PBE0-D3(BJ)": [-5.6, -2.3, -0.1], "r²SCAN-D4": [-8.2, -4.3, -1.8], "ωB97M(2)": [-5.7, -2.4, -0.2], "CCSD(T)": [-4.7, -1.6, 0.4]}}, "SiHCl3": {"fastest_at_400_°C": "SiHCl3 → SiCl2 + HCl", "log10 of the calculated channels' forward rate per second at 200, 300 and 400 °C": {"ωB97M-V": [-18.0, -12.5, -8.6], "PBE0-D3(BJ)": [-16.2, -11.0, -7.4], "r²SCAN-D4": [-15.6, -10.5, -7.0], "ωB97M(2)": [-18.8, -13.1, -9.2], "CCSD(T)": [-18.4, -12.8, -8.9]}}, "H2": {"fastest_at_400_°C": "H2 → 2 H", "log10 of a ceiling on the calculated channels' forward rate per second at 200, 300 and 400 °C": {"ωB97M-V": [-39.8, -31.6, -25.8], "PBE0-D3(BJ)": [-38.0, -30.1, -24.5], "r²SCAN-D4": [-39.4, -31.3, -25.6], "ωB97M(2)": [-39.8, -31.6, -25.8], "CCSD(T)": [-40.2, -31.9, -26.1]}}}}, "simulated_growth": {"about": "Simulated every 25 °C. Growth is the metal's atoms a nm² in the last cycle, and counts from 0.15. It's unlimited, as in chemical vapour deposition, if it's over 30 or if a dose of the precursor by itself still deposits over a quarter as much after 200 to 1,900 s of it, on the shared steps, which lack any traps or routes that this cycle's add. That deposit may then still be changing, by tenfold or more. What one reactant deposits otherwise is named at about that share, and etching is a net loss of the metal. Such rates assume an endless supply of gas. Self-limited growth needn't be saturated, since the cycle may clear the residues that stop a reactant by itself. A window is where growth is self-limited, the metal's share of the deposit is within 9 at.% of the film's, the precursor doesn't go on depositing with its residues, and no foreign solid is named. One is named only if it's favoured at the end of every dose (in unlimited growth, of the precursor's), among the elements and the incomplete set of compounds, nearly all binary, that were calculated. The face also has to hold over one atom a nm² of each of its foreign elements, even if only in whole ligands, so a solid may be favoured within a window too. Of several, the one that gains most for each of its atoms is named, though another may be more stable. Where the cycles swing, and no solid passes that test in all of them, one that passes it in over half of them is named. All four functionals put every checked deposition from a halide, a carbonyl or RuO4 too far uphill, by about half of its enthalpy's mean size, so a lack of growth, or etching, may be false even where they agree.", "doubt": "SiO leaves as fast as its vapour pressure in the model allows at 575 to 650 °C in rev-vdW-DF2; 575 to 650 °C in optB88-vdW. That rate is an upper bound, and the pressure can be several powers of ten off, so any etching, onset or end of growth there is unsure. Up to 400 °C the film is etched as MoOCl3 in only some functionals (175 to 400 °C in RPBE), so that may be their error. Near or below the simulated amounts of Cl* and O*, DFT's layers rebuild the face or react, so their saturation is unsure, and a real face may go on reacting.", "rev-vdW-DF2": {"outcomes": {"50 to 425 °C": "no growth of MoSi2, with solid SiO2 favoured", "450 to 650 °C": "etching; a dose converts or removes nearly all of the main solid within reach, so the amounts may depend on that assumed depth"}, "°C": [100, 150, 200, 250, 300, 350, 400], "Mo in a cycle": [0, 0, 0, 0, 0, 0, 0], "Si in a cycle": [-0.014, -0.0086, 0, 0, 0, -0.029, 0], "Mo from the precursor alone": [0, 0, -0.024, "etches all within reach", "etches all within reach", "etches all within reach", "etches all within reach"], "still_changing_in_the_last_cycle": "100 to 150 and 375 °C", "where_the_film_loses_almost_only_Si,_which_can't_last": "50 to 75 and 350 °C", "where_the_layer_swings_from_cycle_to_cycle_so_that_the_last_ones'_mean_is_given": "450 and 525 to 625 °C", "at_400_°C_where_the_cycles_give_no_growth": {"left_on_each_nm2": {"O*": 15, "SiCl3*": 1.1, "H*": 0.074}}}, "r²SCAN+rVV10": {"outcomes": {"50 to 500 °C": "no growth of MoSi2, with solid SiO2 favoured", "525 °C": "etching, with solid SiO2 favoured", "550 to 600 °C": "etching, with solid SiO2 favoured; a dose converts or removes nearly all of the main solid within reach, so the amounts may depend on that assumed depth", "625 to 650 °C": "etching; a dose converts or removes nearly all of the main solid within reach, so the amounts may depend on that assumed depth"}, "°C": [100, 150, 200, 250, 300, 350, 400], "Mo in a cycle": [0, 0, 0, 0, 0, 0, 0], "Si in a cycle": [0, 0, 0, -0.0082, -0.012, -0.012, 0], "Mo from the precursor alone": [0, 0, 0, 0, 0, 0, "etches all within reach"], "still_changing_in_the_last_cycle": "300 to 325 and 375 °C", "where_the_film_loses_almost_only_Si,_which_can't_last": "250 to 275 and 350 °C", "where_the_layer_swings_from_cycle_to_cycle_so_that_the_last_ones'_mean_is_given": "575 to 650 °C", "at_400_°C_where_the_cycles_give_no_growth": {"left_on_each_nm2": {"O*": 15, "SiO*": 5.7, "H*": 0.65}}}, "optB88-vdW": {"outcomes": {"50 °C": "no growth of MoSi2, with solid MoCl2 favoured", "75 to 475 °C": "no growth of MoSi2, with solid SiO2 favoured", "500 °C": "no growth of MoSi2, with solid MoO2 favoured", "525 to 550 °C": "etching, with solid MoO2 favoured; a dose converts or removes nearly all of the main solid within reach, so the amounts may depend on that assumed depth", "575 to 650 °C": "etching; a dose converts or removes nearly all of the main solid within reach, so the amounts may depend on that assumed depth"}, "°C": [100, 150, 200, 250, 300, 350, 400], "Mo in a cycle": [0, 0, 0, 0, 0, 0, 0], "Si in a cycle": [0, 0, 0, 0, -0.012, 0, 0], "Mo from the precursor alone": [0, 0, 0, 0, "etches all within reach", "etches all within reach", "etches all within reach"], "still_changing_in_the_last_cycle": "325 °C", "where_the_film_loses_almost_only_Si,_which_can't_last": "50 and 275 to 300 °C", "where_the_layer_swings_from_cycle_to_cycle_so_that_the_last_ones'_mean_is_given": "525 to 650 °C", "at_400_°C_where_the_cycles_give_no_growth": {"left_on_each_nm2": {"O*": 15, "SiCl3*": 1.6, "H*": 0.22}}}, "RPBE": {"outcomes": {"50 to 100 °C": "no growth of MoSi2, with solid SiO2 favoured", "125 °C": "etching, with solid SiO2 favoured", "150 °C": "no growth of MoSi2, with solid SiO2 favoured", "175 to 250 °C": "etching, with solid SiO2 favoured", "275 °C": "etching, with solid SiO2 favoured; a dose converts or removes nearly all of the main solid within reach, so the amounts may depend on that assumed depth", "300 to 650 °C": "etching; a dose converts or removes nearly all of the main solid within reach, so the amounts may depend on that assumed depth"}, "°C": [100, 150, 200, 250, 300, 350, 400], "Mo in a cycle": [-0.016, -0.072, -0.73, -1.4, -5.0, -5.0, -5.0], "Si in a cycle": [-0.031, -0.14, -1.5, -2.9, -10, -10, -10], "Mo from the precursor alone": [0, "etches all within reach", "etches all within reach", "etches all within reach", "etches all within reach", "etches all within reach", "etches all within reach"], "still_changing_in_the_last_cycle": "150 °C", "at_150_°C_where_the_cycles_give_no_growth": {"left_on_each_nm2": {"O*": 13, "SiCl3*": 3.2, "H*": 0.13}}}, "rev-vdW-DF2, if every adsorbate crowds every other": {"50 to 525 °C": "no growth of MoSi2, with solid SiO2 favoured", "550 °C": "etching, with solid SiO2 favoured; a dose converts or removes nearly all of the main solid within reach, so the amounts may depend on that assumed depth", "575 to 650 °C": "etching; a dose converts or removes nearly all of the main solid within reach, so the amounts may depend on that assumed depth"}, "rev-vdW-DF2, if a metal atom can join or leave the film with one halogen, as at a kink": {"50 to 350 °C": "no growth of MoSi2, with solid SiO2 favoured", "375 to 650 °C": "etching; a dose converts or removes nearly all of the main solid within reach, so the amounts may depend on that assumed depth"}}, "one_simulated_cycle": {"about": "Cycle 69 of rev-vdW-DF2's simulation at 400 °C, on each nm². Only the largest amounts are given.", "doses": [{"dose": "MoOCl4", "gases_given_off_less_taken_up": {"SiHCl3(g)": 0.02, "SiCl2(g)": 0.017, "MoOCl4(g)": -0.016, "MoCl4(g)": 0.016, "H2(g)": 0.012, "HCl(g)": 0.0086}, "left_after_its_purge": {"O*": 15, "SiCl3*": 1.1}, "change_in_solids": {}}, {"dose": "SiHCl3", "gases_given_off_less_taken_up": {"SiHCl3(g)": -2.7, "H2(g)": 1.2, "SiCl2(g)": 0.67, "HCl(g)": 0.4, "Cl2(g)": 0.1, "SiCl4(g)": 0.053}, "left_after_its_purge": {"O*": 15, "SiCl3*": 3.0}, "change_in_solids": {}}, {"dose": "H2", "gases_given_off_less_taken_up": {"SiHCl3(g)": 1.7, "H2(g)": -1.0, "SiCl2(g)": 0.29, "HCl(g)": 0.28, "SiCl3OH(g)": 0.007, "H2O(g)": 0.0052}, "left_after_its_purge": {"O*": 15, "SiCl3*": 1.1, "H*": 0.074}, "change_in_solids": {}}]}, "simulated_window_up_to_400_°C": {"rev-vdW-DF2": "none", "r²SCAN+rVV10": "none", "optB88-vdW": "none", "RPBE": "none", "agreement": "No functional has one.", "rev-vdW-DF2, if every adsorbate crowds every other": "none", "rev-vdW-DF2, if a metal atom can join or leave the film with one halogen, as at a kink": "none"}}